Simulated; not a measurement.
{"formula": "MgPd9In2", "space_group": "P4/mmm", "property": "electric field gradients and quadrupole couplings", "method": {"name": "r²SCAN", "program": "our DFT code", "known_error": "In our tests on 74 crystals, 83 quadrupole couplings of various elements lay typically 10% from the measured ones, and within 25% four times in five, though small ones can be far off."}, "notes": ["The gradients are for atoms at rest. Vzz is the tensor's principal value of largest size. A coupling is the size of eQVzz/h, for the isotope's tabulated quadrupole moment Q (Stone, IAEA, INDC(NDS)-0833, 2021). A site's number counts its element's sites in the structure's order.", "Spin–orbit coupling is left out, which can move the gradients at and beside In. In our tests it moved some heavy elements' by next to nothing, and Bi's in Bi₂Se₃ by over half."], "caution": "Some of these results are doubtful; see the notes after them.", "values": {"sites": {"Mg": {"Vzz_1e21_V_per_m2": 0.06, "asymmetry": 0.0, "isotope": "25Mg", "quadrupole_coupling_size_MHz": 0.284, "highest_NQR_line_MHz": 0.085}, "Pd1": {"Vzz_1e21_V_per_m2": -2.57, "asymmetry": 0.0, "isotope": "105Pd", "quadrupole_coupling_size_MHz": 41.0, "highest_NQR_line_MHz": 12.3}, "Pd2": {"Vzz_1e21_V_per_m2": -3.5, "asymmetry": 0.07, "isotope": "105Pd", "quadrupole_coupling_size_MHz": 55.8, "highest_NQR_line_MHz": 16.7}, "Pd3": {"Vzz_1e21_V_per_m2": -3.98, "asymmetry": 0.0, "isotope": "105Pd", "quadrupole_coupling_size_MHz": 63.5, "highest_NQR_line_MHz": 19.0}, "Pd4": {"Vzz_1e21_V_per_m2": -3.33, "asymmetry": 0.08, "isotope": "105Pd", "quadrupole_coupling_size_MHz": 53.1, "highest_NQR_line_MHz": 15.9}, "In": {"Vzz_1e21_V_per_m2": -0.26, "asymmetry": 0.0, "Vzz_axis": "along c", "isotope": "115In", "quadrupole_coupling_size_MHz": 4.79, "highest_NQR_line_MHz": 0.799}}}, "structure": {"cell": {"a": 3.977, "c": 11.929}, "sites": [["Mg", "1a", 0, 0, 0], ["Pd", "1c", 0.5, 0.5, 0], ["Pd", "2e", 0, 0.5, 0.5], ["Pd", "2h", 0.5, 0.5, 0.331], ["Pd", "4i", 0, 0.5, 0.1629], ["In", "2g", 0, 0, 0.331]], "relaxed_in": "r²SCAN", "starting_structure": "a calculated one from the Alexandria database"}, "ground_state": {"method": "r²SCAN", "program": "our DFT code", "energy_above_hull_meV_per_atom": 27, "magnetic_order": "none"}, "notes_on_the_results": {"notes": ["At In, a coarser mesh of k-points changes the gradient by 12%.", "By Löwdin's projections, In's p orbital along the axis of Vzz holds 0.70 electrons, and the two across it 0.67 each on average. These counts move charge from anions to cations, so they compare only between sites with like neighbours, and to about 0.03 electron. In our tests an imbalance of under 0.2 electron followed the gradient poorly.", "The gradient at Pd1, Pd2, Pd3 and Pd4 is what is left of large parts that cancel. In our repeats of gradients over 0.3 × 10²¹ V/m² that passed our other checks, our DFT code's and VASP's sizes differed by over a quarter at 3 of 36 sites of Pd and 12 of 55 of Pt.", "At Mg, Pd1, Pd2, Pd3 and Pd4, a coarser mesh of k-points may change the gradient by up to a quarter, or by 0.04 × 10²¹ V/m² where it is small."]}, "run_times": {"this_property": ["Our DFT code, r²SCAN single point with electric field gradients (12 atoms, 1,014 k-points): 16 s on 16 vCPUs (Intel Xeon).", "Our DFT code, r²SCAN single point with electric field gradients (12 atoms, 486 k-points): 35 s on 4 vCPUs (Intel Xeon).", "Our DFT code, r²SCAN single point (12 atoms, 486 k-points): 82 s on 4 vCPUs (Intel Xeon).", "Together these used 12 vCPU-minutes."]}}